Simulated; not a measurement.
{"formula": "SrBiPtO6", "space_group": "P312", "property": "magnetic moments under pressure", "method": {"name": "r²SCAN, from cells of slightly less and more volume with the shape and atoms relaxed, at 0 K", "program": "dft", "known_error": "In our tests of r²SCAN on three strongly magnetic metals, the net moment's fall with pressure was within 12% of the measured one in two of them, but three times too small in YFe₂, and in 29 crystals whose d ln m/d ln V was 1 or more, another meta-GGA found no magnetic order in half, and typically differed by a factor of two in the rest."}, "notes": ["The values leave out spin–orbit coupling.", "The remaining notes are on the crystal's structure and ground state.", "Without a U, r²SCAN can turn an insulating oxide or halide with moments into a metal.", "The magnetic orders were compared without spin–orbit coupling, which is strong on Pt, and can change which is lowest.", "r²SCAN can give a metal moments that are too large, or that the real one lacks, and can choose the wrong order."], "caution": "The crystal's structure or ground state is in some doubt; see the notes after the results.", "values": {"log_moment_slope_with_log_volume": 0.06, "hydrostatic_bulk_modulus_GPa": 83.4}, "structure": {"cell": {"a": 5.427, "c": 5.317}, "sites": [["Sr", "1a", 0, 0, 0], ["Bi", "1d", "1/3", "2/3", 0.5], ["Pt", "1f", "2/3", "1/3", 0.5], ["O", "6l", 0.3767, 0.0229, 0.7074]], "relaxed_in": "r²SCAN", "starting_structure": "a calculated one from the Alexandria database"}, "ground_state": {"method": "r²SCAN", "program": "dft", "energy_above_hull_meV_per_atom": 53, "magnetic_order": "ferromagnetic"}, "notes_on_the_results": {"notes": ["With 2% less and more volume (steps of 0.02 in ln V), and the shape and atoms relaxed, in the same magnetic order, the pressure changes by +1.74 and −1.60 GPa, which is a bulk modulus of 83.4 GPa. Each 1% of volume changes a by 0.14% and c by 0.73%.", "The integral of the spin density's size, which is 0.12 μB per atom, changes by −0.12% when squeezed and by +0.11% when stretched, so d ln m/d ln V is 0.06. The net moment doesn't change.", "The remaining notes are on the crystal's structure and ground state.", "The Pt ions lie on a symmetry axis and, by a rough count from the net moment, may have their d level partly filled. Uniform strains that split it led to no clearly lower state, but no run started from a Jahn–Teller distortion that alternates from ion to ion. So r²SCAN could have missed a gap that needs such a distortion, or an order of the orbitals or charges.", "Spin–orbit coupling takes the ground state's density of states at the Fermi level from 0.43 to 0.57 per eV per atom."]}, "run_times": {"this_property": ["r²SCAN relaxation in a fixed cell, 5 runs (9 atoms, 768 k-points, spin-polarised): from 16 s (1 step) to 27 s (4 steps) on 16 vCPUs (AMD EPYC), summing to 1.7 min."]}}